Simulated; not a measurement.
{"subject": "Segregation of B as an interstitial to the coincidence interface of NiAl(110) with two sheets of graphene", "series": ["Guests as interstitials at the coincidence interface of NiAl(110) with two sheets of graphene, in which the guest changes", "B as an interstitial at the interfaces of NiAl (CsCl type), in which the other material or the faces that meet changes"], "method": "Plane-wave PAW r²SCAN+rVV10, at a cutoff of 480 eV, with no spin–orbit coupling, zero-point energy or entropy. The periodic cell has 188 sites and one guest for every 1.04 nm² of the interface, 8.6 Å from its images. Its size is fixed, and its second interface, whose atoms are held, is 13.7 Å away across the NiAl. The learned potential PET-MAD proposed forms at the interface from 66 starts. r²SCAN+rVV10 relaxed 7 of those forms, mostly the likeliest to be lowest. The perfect crystal, in a cell of 128 sites, was searched likewise. Throughout, the perfect crystal included, the guest is an added atom. It may prefer another sort of site, which isn't compared here. A guest beside a vacancy wasn't tried, and a large one may lie lower there. Nor was it tried on the sites of the C or inside that, where it may lie lower. Relaxations ran to 0.015 eV/Å, looser than the program's default, on 5 k-points with a Gaussian smearing of 0.25 eV. Each energy is a single point on 29 k-points, at a smearing of 0.15 eV, with a search for lower electronic states, extrapolated to no smearing. In those the program solves a few k-points and interpolates to the rest, which isn't its default, and the search's trials take a coarser mesh. The other cells' meshes are about as dense. The other methods are such single points on r²SCAN+rVV10's lowest structures, scaled to their own volume of NiAl: rev-vdW-DF2 (390 eV, lengths × 1.0083) and RPBE+D4 (390 eV, lengths × 0.9979). Neighbours are an element's atoms up to 1.25 times as far as its nearest. A segregation energy is a form's energy less that of the guest's lowest form in the perfect crystal, so a negative one means that the interface binds it. Whether the guest would dissolve or precipitate isn't tested.", "known_errors": "In our tests on 6 cases at interfaces, twice the area moved the lowest segregation energy by 0.04 eV on average (8% of the mean size, and at most 0.11 eV), and the change in the work of separation by 0.07 eV on average (8% of the mean size, and at most 0.18 eV). Harder searches on other potentials found a form over 0.05 eV lower, in the bulk or at the interface, in none of 20 random cases, and on the faces in 4 of 20. None of those tests had a compound wire or SiO2. An added guest in a conducting compound has many forms. ", "lab_check": "Too few measurements could be compared to pass or fail our segregation energies at interfaces. Against the only one, a loosely measured enthalpy at Al's interface with Al₂O₃, r²SCAN bound the guest too weakly, by 57% of the measured size.", "clean_interface": {"method": "r²SCAN+rVV10", "surface_cells_of_wire_and_partner": [9, 20], "angle_between_their_shortest_lattice_vectors_deg": 30.0, "wire_strain_percent": 0, "partner_principal_strains_percent": [0.8, -1.2], "wire_thickness_A": 13.7, "partner_thickness_A": 7.0, "wire_atoms_in_a_full_layer": 18, "wire_atoms_added_at_the_interface": 0, "wires_outer_layers": [{"atoms": 18, "spacing_from_the_partners_first_layer_A": 3.64}], "pairs_across_the_interface": {"Al-C": {"shortest_A": 3.58}, "Ni-C": {"shortest_A": 3.73}}, "work_of_separation_J_m2": 0.39, "work_of_parting_one_layer_within_the_wire_J_m2": 4.08, "found_by": "learned potentials' searches over translations and the number of the wire's formula units, with the lowest forms relaxed in r²SCAN+rVV10. The orientation and termination were chosen, and the interface was kept sharp."}, "in_the_perfect_crystal": [{"form": "interstitial", "r²SCAN+rVV10": {"nearest_site_of_the_clean_cell_A": 1.43, "guest_to_neighbours_A": {"Ni": [1.79, 1.79], "Al": [2.13, 2.13, 2.13, 2.13]}, "guest_Voronoi_volume_A3": 8.1, "largest_move_of_the_host_A": 0.36, "guest_Bader_charge_e": -1.79}}], "at_the_interface": [{"form": "interstitial, 1.2 Å from the plane", "such_places_per_nm2": 0.96, "r²SCAN+rVV10": {"nearest_site_of_the_clean_cell_A": 1.58, "guest_to_neighbours_A": {"Ni": [1.84, 1.84], "Al": [2.15, 2.15, 2.47]}, "guest_Voronoi_volume_A3": 12.5, "largest_move_of_the_host_A": 0.33, "guest_Bader_charge_e": -1.2, "segregation_energy_eV": -2.36}}, {"form": "interstitial, 1.2 Å from the plane", "such_places_per_nm2": 0.96, "r²SCAN+rVV10": {"nearest_site_of_the_clean_cell_A": 1.57, "guest_to_neighbours_A": {"Ni": [1.84, 1.84], "Al": [2.15, 2.15, 2.47]}, "guest_Voronoi_volume_A3": 12.5, "largest_move_of_the_host_A": 0.33, "guest_Bader_charge_e": -1.2, "segregation_energy_eV": -2.35}}, {"form": "interstitial, 1.2 Å from the plane", "such_places_per_nm2": 1.92, "r²SCAN+rVV10": {"nearest_site_of_the_clean_cell_A": 1.57, "guest_to_neighbours_A": {"Ni": [1.83, 1.84], "Al": [2.15, 2.15, 2.47]}, "guest_Voronoi_volume_A3": 12.4, "largest_move_of_the_host_A": 0.33, "guest_Bader_charge_e": -1.2, "segregation_energy_eV": -2.35}}, {"form": "interstitial, 1.2 Å from the plane", "such_places_per_nm2": 0.96, "r²SCAN+rVV10": {"nearest_site_of_the_clean_cell_A": 1.57, "guest_to_neighbours_A": {"Ni": [1.83, 1.83], "Al": [2.15, 2.15, 2.46]}, "guest_Voronoi_volume_A3": 12.3, "largest_move_of_the_host_A": 0.32, "guest_Bader_charge_e": -1.21, "segregation_energy_eV": -2.32}}, {"form": "near a site of Al, whose atom it has pushed into a hole, 2.3 Å from the plane", "such_places_per_nm2": 1.92, "r²SCAN+rVV10": {"site_without_the_guest": {"neighbours": "6 Ni at a mean 2.51 Å and 4 Al at a mean 2.88 Å", "Voronoi_volume_A3": 16.6}, "guest_off_that_site_A": 0.77, "guest_to_neighbours_A": {"Ni": [1.97, 2.02, 2.1, 2.24, 2.27], "Al": [2.12, 2.34, 2.53]}, "guest_Voronoi_volume_A3": 9.2, "largest_move_of_the_host_but_for_the_pushed_atom_A": 0.45, "guest_Bader_charge_e": -0.96, "segregation_energy_eV": -1.56}}], "lowest_form": {"segregation_energy_eV": {"r²SCAN+rVV10": -2.36, "rev-vdW-DF2": -2.04, "RPBE+D4": -1.94}, "agreement": "The methods agree on the sign. In r²SCAN+rVV10, rev-vdW-DF2 and RPBE+D4 the interface binds the guest. They span 0.42 eV, or 18% of the largest."}, "structure": {"about": "The lowest form at the interface, relaxed in r²SCAN+rVV10, in Å, from the guest outwards. The interface is normal to z.", "cell": [[8.573, 0.0, 0.0], [0.0, 12.123, 0.0], [-4.121, 0.0, 20.717]], "atoms": "B 0.00 0.00 0.00; Ni 1.74 0.00 -0.59; Ni -1.74 0.00 -0.59; Al -0.01 2.10 -0.50; Al -0.01 -2.10 -0.50; Al 0.00 0.00 -2.47; C -0.10 0.02 3.09; C 0.61 -1.19 3.08; C 0.61 1.23 3.08; C -1.53 0.02 3.08; Ni 1.44 2.00 -2.59; Ni 1.44 -2.00 -2.59; Ni -1.45 -2.00 -2.59; Ni -1.45 2.00 -2.59; Al 2.90 -2.09 -0.49; Al 2.90 2.09 -0.49; Al -2.91 2.08 -0.49; Al -2.91 -2.08 -0.49; C 2.04 -1.19 3.08; C 2.04 1.23 3.08; C -0.10 -2.40 3.07; Al 2.88 0.00 -2.66; Al -2.89 0.00 -2.65; C -0.10 2.45 3.07; C -2.25 -1.19 3.07; C -2.25 1.23 3.07; C 2.76 0.02 3.08; C -1.53 -2.40 3.07; C -1.53 2.45 3.07; Ni 4.28 0.00 -0.71; Ni 1.43 -4.06 -0.71; Ni 1.43 4.06 -0.71; Ni -1.44 -4.06 -0.71; Ni -1.44 4.06 -0.71; C 2.76 -2.40 3.06; C 0.61 -3.62 3.06; C 2.76 2.45 3.06; Ni 1.40 0.00 -4.59; Ni -1.41 0.00 -4.59; Al 0.00 4.03 -2.62; Al 0.00 -4.03 -2.62; C 0.61 3.66 3.06; C -3.67 -1.19 3.07; C -3.67 1.23 3.07; Al 0.00 2.02 -4.60; Al 0.00 -2.02 -4.60; C 2.04 -3.62 3.06; C 2.04 3.66 3.06; C -2.25 -3.62 3.06; C -2.25 3.66 3.06; C -4.39 0.02 3.07; Ni 4.28 2.04 -2.64; Ni 4.28 -2.04 -2.64; Al 2.85 -4.05 -2.62; Al 2.85 4.05 -2.62; Al -2.86 4.05 -2.62; Al -2.86 -4.05 -2.62; C -0.10 -4.83 3.05; C -0.10 4.87 3.05; Al 2.84 2.02 -4.64; Al 2.84 -2.02 -4.64; Al -2.85 2.02 -4.64; Al -2.85 -2.02 -4.64; C -4.39 -2.40 3.06; C -4.39 2.45 3.06; C -1.53 -4.83 3.05; C -1.53 4.87 3.05; Ni 4.28 -4.08 -0.70; Ni 4.28 4.08 -0.70; C -3.67 -3.62 3.06; C -3.67 3.66 3.06; Al 0.00 -6.06 -0.51; Ni 1.42 4.06 -4.64; Ni 1.42 -4.06 -4.64; Ni -1.43 4.06 -4.64; Ni -1.43 -4.06 -4.64; Ni 4.28 0.00 -4.66; C 2.76 -4.83 3.05; C 2.76 4.87 3.05; C 0.65 1.21 6.39; C 0.65 -1.21 6.39; C 1.37 0.00 6.39; C -0.78 1.21 6.39; C -0.78 -1.21 6.39; C -1.49 0.00 6.39; Al -0.01 0.00 -6.64; Al 2.84 6.06 -0.51; Al -2.85 -6.06 -0.50; Ni 1.42 -6.06 -2.63; Ni -1.43 6.06 -2.63; C 0.61 -6.04 3.05; C 1.37 2.42 6.39; C 1.37 -2.43 6.39; C 2.79 0.00 6.39; C -1.49 2.42 6.39; C -1.49 -2.43 6.39; C -2.92 0.00 6.39; C 2.04 -6.04 3.05; Ni 1.42 2.02 -6.66; Ni 1.42 -2.02 -6.66; Ni -1.43 2.02 -6.66; Ni -1.43 -2.02 -6.66; C -2.25 -6.04 3.05; C -4.39 -4.83 3.05; Al 2.84 0.00 -6.65; Al -2.85 0.00 -6.65; C -4.39 4.87 3.05; C 0.65 3.64 6.39; C 0.65 -3.64 6.39; C 2.79 2.42 6.39; C 2.79 -2.43 6.39; C -0.78 3.64 6.39; C -0.78 -3.64 6.39; C -2.92 2.42 6.39; C -2.92 -2.43 6.39; C -3.64 1.21 6.39; C -3.64 -1.21 6.39; Ni 4.28 4.04 -4.63; Ni 4.28 -4.04 -4.63; Al 0.00 6.06 -4.64; C -3.67 -6.04 3.05; Al -0.01 4.04 -6.65; Al 0.00 -4.04 -6.65; Ni 4.28 6.06 -2.62; C 1.37 4.85 6.39; C 1.37 -4.85 6.39; Al 2.86 -6.06 -4.64; Al -2.87 6.06 -4.64; C -1.49 4.85 6.39; C -1.49 -4.85 6.39; Ni 4.28 2.01 -6.66; Ni 4.28 -2.01 -6.66; C -3.64 3.64 6.39; C -3.64 -3.64 6.39; C -5.06 1.21 6.39; C -5.06 -1.21 6.39; Al 2.85 4.04 -6.65; Al 2.85 -4.04 -6.65; Al -2.86 4.04 -6.65; Al -2.86 -4.04 -6.65; C 2.79 4.85 6.39; C 2.79 -4.85 6.39; C -2.92 4.85 6.39; C -2.92 -4.85 6.39; Ni 1.42 0.00 -8.66; Ni -1.43 0.00 -8.66; C 0.65 6.06 6.39; C -0.78 6.06 6.39; Al -0.01 2.02 -8.68; Al -0.01 -2.02 -8.68; C -5.06 3.64 6.39; C -5.06 -3.64 6.39; Ni 1.43 6.06 -6.67; Ni -1.44 6.06 -6.67; Al 2.85 2.02 -8.68; Al 2.85 -2.02 -8.68; C -3.64 6.06 6.39; Ni 4.28 0.00 -8.65; Ni 1.42 4.04 -8.66; Ni 1.42 -4.04 -8.66; Ni -1.44 4.04 -8.66; Ni -1.43 -4.04 -8.66; Ni 4.28 6.06 -6.67; Al -1.27 0.00 9.94; Al 1.59 0.00 9.94; C -5.06 6.06 6.39; Ni 0.16 2.02 10.12; Ni 0.16 -2.02 10.12; Ni 4.28 4.04 -8.66; Ni 4.28 -4.04 -8.66; Al 5.71 2.02 -8.68; Al 5.71 -2.02 -8.68; Al -0.01 6.06 -8.68; Ni -2.70 2.02 10.12; Ni -2.70 -2.02 10.12; Al -4.12 0.00 9.95; Al -1.27 4.04 9.94; Al -1.27 -4.04 9.94; Al 1.59 4.04 9.95; Al 1.59 -4.04 9.95; Al 2.85 6.06 -8.68; Al -4.13 4.04 9.94; Al -4.13 -4.04 9.94; Ni -5.56 2.02 10.12; Ni -5.56 -2.02 10.12; Ni 0.16 6.06 10.12; Al 5.71 6.06 -8.68; Ni -2.70 6.06 10.12; Ni -5.55 6.06 10.12"}, "run_times": ["r²SCAN+rVV10 stresses of the perfect crystal, for its lattice, in the DFT code (2 atoms): 11 s on 16 vCPUs (AMD EPYC).", "relaxations with the learned potential PET-MAD, which propose the guest's sites, 2 runs (128 to 188 atoms): 141 to 611 s each on 16 vCPUs (AMD EPYC).", "r²SCAN+rVV10 relaxation, 20 runs (128 to 189 atoms): 196 to 2,244 s each on 8 vCPUs (AMD EPYC, Intel Xeon).", "r²SCAN+rVV10 single point, with a search for lower electronic states, in the DFT code, 8 runs (128 to 189 atoms): 189 to 788 s each on 16 vCPUs (AMD EPYC, Intel Xeon).", "rev-vdW-DF2 stresses of the perfect crystal, for its lattice, in the DFT code (2 atoms): 11 s on 16 vCPUs (AMD EPYC).", "rev-vdW-DF2 single point, with a search for lower electronic states, in the DFT code, 2 runs (128 to 129 atoms): 89 to 94 s each on 16 vCPUs (AMD EPYC, Intel Xeon).", "RPBE+D4 stresses of the perfect crystal, for its lattice, in the DFT code (2 atoms): 8 s on 16 vCPUs (AMD EPYC).", "RPBE+D4 single point, with a search for lower electronic states, in the DFT code, 2 runs (128 to 129 atoms): 98 to 106 s each on 16 vCPUs (AMD EPYC).", "rev-vdW-DF2 single point, with a search for lower electronic states, in the DFT code (189 atoms): 22 s on one H100.", "rev-vdW-DF2 single point, with a search for lower electronic states, in the DFT code (188 atoms): 20 s on one H200.", "RPBE+D4 single point, with a search for lower electronic states, in the DFT code (189 atoms): 23 s on one H100.", "RPBE+D4 single point, with a search for lower electronic states, in the DFT code (188 atoms): 18 s on one H200."]}